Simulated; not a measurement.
{"formula": "RbPbPdF6", "space_group": "Imma", "property": "relaxed structure and formation energy", "method": {"name": "r²SCAN", "program": "dft", "known_error": "On oxides and halides in our tests, it missed measured formation enthalpies by 0.07 eV per atom and volumes by 1% on average. Its competing phases and elements may have used any of our builds. Put on one zero, their energies agreed within 0.13 meV per atom in nine of ten, but about one magnetic run in fifty ended in another state."}, "notes": ["A learned potential took the relaxation's first steps, and DFT finished it. No distortion of lower symmetry was looked for, except any that an order of spins or orbitals brings, so the crystal may be unstable against one.", "The values with spin–orbit coupling rest on a further run, with no atom moved and the spins started along c. All the others leave it out. In our tests on four compounds of Pb, formation energies lay 0.12 eV per atom below measured enthalpies on average without the coupling, and 0.03 below with it.", "The hull is built from a list of measured and predicted phases of these elements, in the same method. Most of those were relaxed by a learned potential and then loosely by DFT, which in a few left the potential's cell as it was.", "In our tests the cohesive energies of 22 transition metals missed by 0.4 eV per atom on average, and a compound carries its elements' errors in proportion.", "Without spin–orbit coupling, which lowers free atoms of Tl, Pb, Bi and Po, the cohesive energy is too high.", "A label such as F1 counts that element's sites, in the structure's order.", "The formation energy is relative to bcc Rb, fcc Pb, fcc Pd (ferromagnetic in r²SCAN, unlike the real metal; the moments lower that metal by about 10 meV per Pd atom) and F₂ molecules.", "Our list of phases has no other structure of this formula, so none was compared.", "Its gap is called direct or indirect in the zone of the magnetic cell, which is twice as large as the crystal's primitive cell and folds its bands.", "r²SCAN can choose the wrong magnetic order, or give one to a crystal that really has none."], "caution": "Some of these results are doubtful; see the notes after them.", "structure": {"cell": {"a": 7.856, "b": 8, "c": 10.213}, "sites": [["Rb", "4e", 0, 0.25, 0.6605], ["Pb", "4c", 0.25, 0.25, 0.25], ["Pd", "4a", 0, 0, 0], ["F", "4e", 0, 0.25, 0.0755], ["F", "4e", 0, 0.25, 0.3844], ["F", "16j", 0.1753, 0.0361, 0.8667]], "relaxed_in": "r²SCAN", "before_relaxation": {"source": "a calculated one from the Alexandria database", "space_group": "Imma", "cell": {"a": 7.963, "b": 8.219, "c": 10.329}, "sites": [["Rb", "4e", 0, 0.25, 0.6583], ["Pb", "4c", 0.25, 0.25, 0.25], ["Pd", "4a", 0, 0, 0], ["F", "4e", 0, 0.25, 0.0627], ["F", "4e", 0, 0.25, 0.3823], ["F", "16j", 0.1759, 0.0301, 0.8653]]}}, "values": {"formation_energy_eV_per_atom": -2.226, "energy_above_hull_meV_per_atom": 37, "cohesive_energy_eV_per_atom": 3.66, "band_gap_eV": 1.34, "gap_is_direct": true, "least_direct_gap_eV": 1.34, "density_g_per_cm3": 5.31, "volume_Å3_per_atom": 17.83, "magnetic_order": "antiferromagnetic", "kind_of_order_is_decided_in_this_method": true, "net_moment_μB_per_formula_unit": 0.0, "formation_energy_with_spin_orbit_eV_per_atom": -2.185, "band_gap_with_spin_orbit_eV": 1.32, "dimensions_of_bonding": 3, "is_polar": false, "nearest_neighbours_Å": {"Pd–F": 1.96, "Pb–F": 2.4, "Rb–F": 2.82}, "neighbours": {"Rb": "9 F (1 at 2.82, 4 at 3.04 and 4 at 3.08 Å)", "Pb": "8 F (2 at 2.40 and 6 at 2.65 Å)", "Pd": "6 F (4 at 1.96 and 2 at 2.14 Å) [PdF₆ octahedron, angles 84 to 96°]", "F1": "2 Pd at 2.14 Å (138° apart) and 2 Pb at 2.65 Å", "F2": "2 Pb at 2.40 Å (110° apart) and 1 Rb at 2.82 Å", "F3": "1 Pd at 1.96 Å, 1 Pb at 2.65 Å (Pd–F–Pb 110°) and 2 Rb at 3.04 and 3.08 Å"}, "shortest_distances_of_other_pairs_Å": {"Pb–Pd": 3.79, "Pb–Pb": 3.93}, "lowest_mixture_of_other_formulas": [{"formula": "Pb2PdF6", "space_group": "Cmce", "share_of_atoms": 0.5, "formation_energy_eV_per_atom": -2.185, "structure_is_from": "the Materials Project"}, {"formula": "Rb2PdF6", "space_group": "Fm-3m", "share_of_atoms": 0.5, "formation_energy_eV_per_atom": -2.34, "structure_is_from": "the Materials Project"}], "energy_above_that_mixture_meV_per_atom": 37}, "notes_on_the_results": {"notes": ["Through its 8 F, Pb shares edges with 2 Pb and 4 Pd. Through its 6 F, Pd shares edges with 4 Pb, and corners with 2 Pd (Pd–F–Pd 138°). That count leaves out Rb.", "Without a U, the gap in r²SCAN of a compound with moments on an open d shell can be several times too narrow."]}, "run_times": {"relaxation_and_ground_state": ["The learned potential PET-MAD, first guess at the structure, which DFT may not use (18 atoms): 12 s on 4 vCPUs (Intel Xeon).", "r²SCAN single point, 6 runs (18 atoms): from 12 s (3×3×3 k-mesh, spin-polarised) to 27 s (4×4×4 k-mesh, spin-polarised, light settings) on 4 vCPUs (Intel Xeon), summing to 2.0 min.", "r²SCAN single point, 11 runs (spin-polarised): from 11 s (18 atoms, 4×4×4 k-mesh, light settings) to 33 s (18 atoms, 288 k-points) on 16 vCPUs (Intel Xeon), summing to 3.5 min.", "r²SCAN relaxation, 5 runs (spin-polarised): from 22 s (18 atoms, 4×4×4 k-mesh, 7 steps) to 89 s (36 atoms, 32 k-points, 8 steps) on 16 vCPUs (Intel Xeon), summing to 3.2 min.", "r²SCAN single point with band energies, 3 runs (36 atoms, spin-polarised): from 19 s (18 k-points, bands at 13 k-points) to 56 s (72 k-points, bands at 43 k-points) on 16 vCPUs (Intel Xeon), summing to 1.8 min.", "r²SCAN+SOC single point with band energies (36 atoms, 18 k-points, bands at 13 k-points): 87 s on 16 vCPUs (Intel Xeon).", "Together these used 2.8 vCPU-hours."]}}